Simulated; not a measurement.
{"formula": "KFe(SeO4)2", "space_group": "R-3", "property": "effective masses", "method": {"name": "r²SCAN+U without spin–orbit coupling or phonons, as the bare bands' conductivity masses, averaged over each edge's carriers at 300 K", "program": "Our DFT code and BoltzTraP2 26.3.1"}, "notes": ["A carrier's mass is the harmonic mean over directions.", "The distance to the next band is the least at one k-point, among the states within 0.1 eV of the edge.", "The masses are averaged over magnetic domains.", "The moments are held in their order, which a real crystal may have lost at 300 K. Another order, even of nearly the same energy, can halve or double a heavy mass.", "Values are capped at 50 mₑ. A heavier mass is only rough, and the interpolation's noise can make it far too light.", "These masses can depend strongly on the U, and with the same U two codes differed by a quarter in one of our tests. Real carriers in such a crystal may hop as small polarons, which are left out.", "The remaining notes are on the crystal's structure and ground state.", "In our tests on oxides, the gap in r²SCAN with a U missed measured ones by 0.5 eV on average, and was about as often too wide as too narrow.", "r²SCAN+U can choose the wrong magnetic order, or give one to a crystal that really has none."], "caution": "Some of these results are doubtful; see the notes after them.", "values": {"electron_mass_mₑ": 14, "electron_masses_by_direction_mₑ": {"in the ab plane": 9.6, "along c": "over 50"}, "electron_density_of_states_mass_mₑ": 14, "effective_density_of_conduction_states_at_300_K_per_cm3": 1.3e+21, "distance_to_the_next_conduction_band_of_its_spin_eV": 0.0, "hole_mass_mₑ": 6.7, "hole_masses_by_direction_mₑ": {"in the ab plane": 9.7, "along c": 4.2}, "hole_density_of_states_mass_mₑ": 8.8, "effective_density_of_valence_states_at_300_K_per_cm3": 6.5e+20, "distance_to_the_next_valence_band_of_its_spin_eV": 0.0}, "structure": {"cell": {"a": 4.967, "c": 24.587}, "sites": [["K", "3a", 0, 0, 0], ["Fe", "3b", 0, 0, 0.5], ["Se", "6c", 0, 0, 0.2372], ["O", "6c", 0, 0, 0.303], ["O", "18f", 0.0067, 0.3643, 0.8818]], "relaxed_in": "r²SCAN+U (U = 2.5 eV on Fe)", "starting_structure": "a calculated one from the Alexandria database"}, "ground_state": {"method": "r²SCAN+U", "program": "our DFT code", "energy_above_hull_meV_per_atom": 6, "magnetic_order": "antiferromagnetic", "kind_of_order_is_decided_in_this_method": false}, "repeats": [{"of": "a calculation of effective masses", "report": ["Carrier masses, on the structure that our DFT code relaxed, by BoltzTraP2 on VASP's bands in r²SCAN+U without spin–orbit coupling, whose gap is 2.91 eV. They are averaged over the carriers in all of a band edge's valleys at 300 K, with one relaxation time, and over magnetic domains.", "Electrons: 8.03 mₑ in the ab plane and 990 along c, with a harmonic mean of 12.0. Their density-of-states mass, with all bands and valleys, is 12.5 mₑ. At the edge's own wavevector, the next band of its spin lies 0.12 eV higher. Among the states within 0.1 eV of the edge, that vertical distance falls to about 0.01 eV.", "Holes: 9.55 mₑ in the ab plane and 4.04 along c, with a harmonic mean of 6.57. Their density-of-states mass, with all bands and valleys, is 8.65 mₑ. At the edge's own wavevector, the next band of its spin lies 0.03 eV lower. Among the states within 0.1 eV of the edge, that vertical distance falls to zero.", "A mass over 50 mₑ is only rough, and the interpolation's noise can make it far too light.", "The magnetic cell is twice as large as the crystal's primitive cell. That folds the bands, so the next band can be the same one, brought from another wavevector.", "Each run chooses its own uniform k-mesh, which here has 168 points, so part of any difference from another run may be the mesh's.", "A check of the slopes at some points suggests that the interpolation makes the electrons about 9% too heavy.", "These masses can depend strongly on the U, and with the same U two codes differed by a quarter in one of our tests. Real carriers in such a crystal may hop as small polarons, which are left out."], "run_times": {"this_calculation": ["Our DFT code, r²SCAN+U single point, 2 runs (24 atoms, spin-polarised): 14 s (36 k-points) and 40 s (128 k-points) on 16 vCPUs (Intel Xeon).", "BoltzTraP2, band interpolation and Boltzmann transport (24 atoms, 22 bands, 369 irreducible k-points): 13 s on 4 vCPUs (AMD EPYC)."]}}], "notes_on_the_results": {"notes": ["Electrons: 9.60 mₑ in the ab plane and 1000 along c, with a harmonic mean of 14.3. Their density-of-states mass, with all bands and valleys, is 13.7 mₑ. At the edge's own wavevector, the next band of its spin lies 0.11 eV higher. Among the states within 0.1 eV of the edge, that vertical distance falls to zero.", "The magnetic cell is twice as large as the crystal's primitive cell. That folds the bands, so the next band can be the same one, brought from another wavevector.", "The remaining notes are on the crystal's structure and ground state.", "The crystal lies 6 meV per atom above another structure of this formula, one from Alexandria in space group C2/m.", "The magnetic order is undecided, since the lowest states are too close to rank with confidence.", "The gap depends on the order: in r²SCAN+U and on the same k-points, another state, with a net moment of 5.0 μB per formula unit, has a gap that is 0.08 eV narrower."], "on_the_method": {"known_error": "We have no test on magnets or on bands as narrow as its electrons' and holes', whose masses depend strongly on the functional and the U, and whose real carriers often hop as small polarons."}}, "run_times": {"this_property": ["Our DFT code, r²SCAN+U single point with band energies, 5 runs (24 atoms, 128 k-points, spin-polarised): from 45 s (bands at 14 k-points) to 2.3 min (bands at 320 k-points) on 16 vCPUs (Intel Xeon), summing to 8.0 min.", "BoltzTraP2, band interpolation and Boltzmann transport (24 atoms, 22 bands, 371 irreducible k-points): 14 s on 4 vCPUs (Intel Xeon).", "Together these used 2.2 vCPU-hours."]}}